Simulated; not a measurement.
{"series": "A molecule breaks one of a surface atom's bonds (the etchant: HF; the proton's relay: H₂O; the surface: amorphous SiO₂ with 4.1 F per nm²; the site: 1; the atom's end groups at first: F; the kind of bond: one to the solid; the earlier steps' gas: HF)", "what_changes": "the number of earlier steps on that atom", "about": "These values are gathered from the members' own records, and the series may have further members that aren't given here. A pair of members is compared in the methods that have both. The methods disagree on it if two put it in opposite orders, each by more than any stated margin, and it's otherwise too close to tell if one is within that margin. Signs are counted likewise. A percentage is null where the mean size is within the margin. Agreement between methods doesn't show that they're right.", "quantities": [{"quantity": "the largest rise on the whole way from the reactants to the products, any desorption included, in eV", "methods_and_checks": ["Plane-wave PAW DFT on slabs in VASP 6.6.1, with no zero-point terms. A learned potential proposed the structures, r²SCAN+rVV10 converged them, and any other method is a single point on those. Where 17 saddles from the same search were set against experiments, mostly for small molecules on silicon and metals, r²SCAN+rVV10's energy from the gas was off by 0.38 eV on average (70% of their mean size), and too low in 16. Against seven measured activation energies of eliminations from silanes, halodisilanes and germanes in the gas, r²SCAN+rVV10 with zero-point terms was off by 0.18 eV on average (8%), and missed our mark on the changes between like reactions (0.28 eV off, or about 100% of their mean size). On those molecules ωB97M-V (7%) and CCSD(T) (5%) met our marks. The highest step of one atom's removal didn't predict the measured activation energies of eight whole etches of Si and SiO₂, and missed our mark. Three of those, all by halogens or their atoms, had a stage for which no path to a stable product was found, and the other five were off by 0.8 eV on average (about 80%). These checks, and any counts of repeated searches, are from calculations in our DFT code, another code. The quickest 26 of 28 steps that were searched afresh in both codes had the same sort of outcome, though in one a search found only a part of the path. Their r²SCAN+rVV10 barriers and other energies differed by a mean 0.018 eV (under 2%), and by at most 0.05 eV but for two reaction energies (0.13 and 0.28 eV), whose searches probably found different products. The other 2 weren't compared. RPBE has no dispersion term, so can put a state that dispersion binds, as it does a large adsorbed molecule, far too high. The methods' agreement is therefore also counted without it. A value “on a cluster” is a hybrid's on the slab, corrected to the named method on a cluster that is cut from it, and so isn't independent of that hybrid's."], "members": [{"member": "0, (*O)₃SiF, bond to *O (a back bond)", "note": "Its own record lists a doubt.", "r²SCAN+rVV10": 0.92, "CCSD(T) on a cluster": 1.02, "HSE06-D3(BJ)": 0.93, "rev-vdW-DF2": 0.81, "RPBE": 0.81, "ωB97M-V on a cluster": 0.95}, {"member": "1, (*O)₂SiF₂, bond to *O (a back bond)", "note": "Only a later part of the step has a saddle."}, {"member": "2, (*O)SiF₃, bond to *O (a back bond)", "note": "Its own record lists a doubt. It includes the relay's own desorption.", "r²SCAN+rVV10": 1.21, "CCSD(T) on a cluster": 1.02, "HSE06-D3(BJ)": 1.14, "rev-vdW-DF2": 1.04, "RPBE": 1.59, "ωB97M-V on a cluster": 1.09}], "agreement": {"margin": 0.03, "all methods but CCSD(T) on a cluster and RPBE and ωB97M-V on a cluster": {"on_each_member's_sign": {"agree": 2, "disagree": 0}, "on_each_pair's_order": {"agree": 1, "disagree": 0}}, "all methods": {"on_each_member's_sign": {"agree": 2, "disagree": 0}, "on_each_pair's_order": {"agree": 0, "disagree": 0, "too_close_to_tell": 1}}, "HSE06-D3(BJ) against r²SCAN+rVV10": {"on_each_member's_sign": {"agree": 2, "disagree": 0}, "on_each_pair's_order": {"agree": 1, "disagree": 0}, "mean_difference": -0.03, "mean_absolute_difference_as_percent_of_the_mean_size": 3.8, "mean_absolute_difference_in_changes_between_members_as_percent_of_their_mean_size": 27.6}, "rev-vdW-DF2 against r²SCAN+rVV10": {"on_each_member's_sign": {"agree": 2, "disagree": 0}, "on_each_pair's_order": {"agree": 1, "disagree": 0}, "mean_difference": -0.14, "mean_absolute_difference_as_percent_of_the_mean_size": 13.1, "mean_absolute_difference_in_changes_between_members_as_percent_of_their_mean_size": 20.7}, "CCSD(T) on a cluster against r²SCAN+rVV10": {"on_each_member's_sign": {"agree": 2, "disagree": 0}, "on_each_pair's_order": {"agree": 0, "disagree": 0, "too_close_to_tell": 1}, "mean_difference": -0.045, "mean_absolute_difference_as_percent_of_the_mean_size": 13.6, "mean_absolute_difference_in_changes_between_members_as_percent_of_their_mean_size": 100.0}, "RPBE against r²SCAN+rVV10": {"on_each_member's_sign": {"agree": 2, "disagree": 0}, "on_each_pair's_order": {"agree": 1, "disagree": 0}, "mean_difference": 0.135, "mean_absolute_difference_as_percent_of_the_mean_size": 23.0, "mean_absolute_difference_in_changes_between_members_as_percent_of_their_mean_size": 169.0}, "ωB97M-V on a cluster against r²SCAN+rVV10": {"on_each_member's_sign": {"agree": 2, "disagree": 0}, "on_each_pair's_order": {"agree": 1, "disagree": 0}, "mean_difference": -0.045, "mean_absolute_difference_as_percent_of_the_mean_size": 7.0, "mean_absolute_difference_in_changes_between_members_as_percent_of_their_mean_size": 51.7}}}, {"quantity": "the adsorption energy, in eV", "methods_and_checks": ["Plane-wave PAW DFT on slabs in VASP 6.6.1, with no zero-point terms. A learned potential proposed the structures, r²SCAN+rVV10 converged them, and any other method is a single point on those. Where 17 saddles from the same search were set against experiments, mostly for small molecules on silicon and metals, r²SCAN+rVV10's energy from the gas was off by 0.38 eV on average (70% of their mean size), and too low in 16. Against seven measured activation energies of eliminations from silanes, halodisilanes and germanes in the gas, r²SCAN+rVV10 with zero-point terms was off by 0.18 eV on average (8%), and missed our mark on the changes between like reactions (0.28 eV off, or about 100% of their mean size). On those molecules ωB97M-V (7%) and CCSD(T) (5%) met our marks. The highest step of one atom's removal didn't predict the measured activation energies of eight whole etches of Si and SiO₂, and missed our mark. Three of those, all by halogens or their atoms, had a stage for which no path to a stable product was found, and the other five were off by 0.8 eV on average (about 80%). These checks, and any counts of repeated searches, are from calculations in our DFT code, another code. The quickest 26 of 28 steps that were searched afresh in both codes had the same sort of outcome, though in one a search found only a part of the path. Their r²SCAN+rVV10 barriers and other energies differed by a mean 0.018 eV (under 2%), and by at most 0.05 eV but for two reaction energies (0.13 and 0.28 eV), whose searches probably found different products. The other 2 weren't compared. RPBE has no dispersion term, so can put a state that dispersion binds, as it does a large adsorbed molecule, far too high. The methods' agreement is therefore also counted without it. A value “on a cluster” is a hybrid's on the slab, corrected to the named method on a cluster that is cut from it, and so isn't independent of that hybrid's."], "members": [{"member": "0, (*O)₃SiF, bond to *O (a back bond)", "note": "Its own record lists a doubt.", "r²SCAN+rVV10": -1.16, "CCSD(T) on a cluster": -0.87, "HSE06-D3(BJ)": -0.95, "rev-vdW-DF2": -1.0, "RPBE": -0.09, "ωB97M-V on a cluster": -0.94}, {"member": "1, (*O)₂SiF₂, bond to *O (a back bond)", "note": "Its own record lists a doubt. Its path starts with one bond already parted, for which no saddle was located.", "r²SCAN+rVV10": -1.09, "CCSD(T) on a cluster": -0.81, "HSE06-D3(BJ)": -0.88, "rev-vdW-DF2": -0.91, "RPBE": -0.21, "ωB97M-V on a cluster": -0.88}, {"member": "2, (*O)SiF₃, bond to *O (a back bond)", "note": "Its own record lists a doubt.", "r²SCAN+rVV10": -1.21, "CCSD(T) on a cluster": -0.99, "HSE06-D3(BJ)": -1.09, "rev-vdW-DF2": -1.12, "RPBE": -0.56, "ωB97M-V on a cluster": -1.07}], "agreement": {"margin": 0.03, "all methods but CCSD(T) on a cluster and RPBE and ωB97M-V on a cluster": {"on_each_member's_sign": {"agree": 3, "disagree": 0}, "on_each_pair's_order": {"agree": 3, "disagree": 0}}, "all methods": {"on_each_member's_sign": {"agree": 3, "disagree": 0}, "on_each_pair's_order": {"agree": 2, "disagree": 1}}, "HSE06-D3(BJ) against r²SCAN+rVV10": {"on_each_member's_sign": {"agree": 3, "disagree": 0}, "on_each_pair's_order": {"agree": 3, "disagree": 0}, "mean_difference": 0.18, "mean_absolute_difference_as_percent_of_the_mean_size": 15.6, "mean_absolute_difference_in_changes_between_members_as_percent_of_their_mean_size": 75.0}, "rev-vdW-DF2 against r²SCAN+rVV10": {"on_each_member's_sign": {"agree": 3, "disagree": 0}, "on_each_pair's_order": {"agree": 3, "disagree": 0}, "mean_difference": 0.143, "mean_absolute_difference_as_percent_of_the_mean_size": 12.4, "mean_absolute_difference_in_changes_between_members_as_percent_of_their_mean_size": 75.0}, "CCSD(T) on a cluster against r²SCAN+rVV10": {"on_each_member's_sign": {"agree": 3, "disagree": 0}, "on_each_pair's_order": {"agree": 3, "disagree": 0}, "mean_difference": 0.263, "mean_absolute_difference_as_percent_of_the_mean_size": 22.8, "mean_absolute_difference_in_changes_between_members_as_percent_of_their_mean_size": 58.3}, "RPBE against r²SCAN+rVV10": {"on_each_member's_sign": {"agree": 3, "disagree": 0}, "on_each_pair's_order": {"agree": 2, "disagree": 1}, "mean_difference": 0.867, "mean_absolute_difference_as_percent_of_the_mean_size": 75.1, "mean_absolute_difference_in_changes_between_members_as_percent_of_their_mean_size": 350.0}, "ωB97M-V on a cluster against r²SCAN+rVV10": {"on_each_member's_sign": {"agree": 3, "disagree": 0}, "on_each_pair's_order": {"agree": 3, "disagree": 0}, "mean_difference": 0.19, "mean_absolute_difference_as_percent_of_the_mean_size": 16.5, "mean_absolute_difference_in_changes_between_members_as_percent_of_their_mean_size": 66.7}}}, {"quantity": "the reaction energy, in eV", "methods_and_checks": ["Plane-wave PAW DFT on slabs in VASP 6.6.1, with no zero-point terms. A learned potential proposed the structures, r²SCAN+rVV10 converged them, and any other method is a single point on those. Where 17 saddles from the same search were set against experiments, mostly for small molecules on silicon and metals, r²SCAN+rVV10's energy from the gas was off by 0.38 eV on average (70% of their mean size), and too low in 16. Against seven measured activation energies of eliminations from silanes, halodisilanes and germanes in the gas, r²SCAN+rVV10 with zero-point terms was off by 0.18 eV on average (8%), and missed our mark on the changes between like reactions (0.28 eV off, or about 100% of their mean size). On those molecules ωB97M-V (7%) and CCSD(T) (5%) met our marks. The highest step of one atom's removal didn't predict the measured activation energies of eight whole etches of Si and SiO₂, and missed our mark. Three of those, all by halogens or their atoms, had a stage for which no path to a stable product was found, and the other five were off by 0.8 eV on average (about 80%). These checks, and any counts of repeated searches, are from calculations in our DFT code, another code. The quickest 26 of 28 steps that were searched afresh in both codes had the same sort of outcome, though in one a search found only a part of the path. Their r²SCAN+rVV10 barriers and other energies differed by a mean 0.018 eV (under 2%), and by at most 0.05 eV but for two reaction energies (0.13 and 0.28 eV), whose searches probably found different products. The other 2 weren't compared. RPBE has no dispersion term, so can put a state that dispersion binds, as it does a large adsorbed molecule, far too high. The methods' agreement is therefore also counted without it. A value “on a cluster” is a hybrid's on the slab, corrected to the named method on a cluster that is cut from it, and so isn't independent of that hybrid's."], "members": [{"member": "0, (*O)₃SiF, bond to *O (a back bond)", "note": "Its own record lists a doubt. It's to the lowest product found, which is at another bond or site than the path. The path's own is -1.23 eV in r²SCAN+rVV10.", "r²SCAN+rVV10": -1.33, "HSE06-D3(BJ)": -1.33, "rev-vdW-DF2": -1.28, "RPBE": -1.31}, {"member": "1, (*O)₂SiF₂, bond to *O (a back bond)", "note": "Its own record lists a doubt.", "r²SCAN+rVV10": -0.73, "CCSD(T) on a cluster": -0.6, "HSE06-D3(BJ)": -0.6, "rev-vdW-DF2": -0.63, "RPBE": -0.24, "ωB97M-V on a cluster": -0.64}, {"member": "2, (*O)SiF₃, bond to *O (a back bond)", "note": "Its own record lists a doubt.", "r²SCAN+rVV10": 0.0, "CCSD(T) on a cluster": 0.03, "HSE06-D3(BJ)": 0.04, "rev-vdW-DF2": -0.08, "RPBE": -0.66, "ωB97M-V on a cluster": 0.02}], "agreement": {"margin": 0.03, "all methods but RPBE and CCSD(T) on a cluster and ωB97M-V on a cluster": {"on_each_member's_sign": {"agree": 2, "disagree": 1}, "on_each_pair's_order": {"agree": 3, "disagree": 0}}, "all methods": {"on_each_member's_sign": {"agree": 2, "disagree": 1}, "on_each_pair's_order": {"agree": 2, "disagree": 1}}, "HSE06-D3(BJ) against r²SCAN+rVV10": {"on_each_member's_sign": {"agree": 2, "disagree": 0, "too_close_to_tell": 1}, "on_each_pair's_order": {"agree": 3, "disagree": 0}, "mean_difference": 0.0567, "mean_absolute_difference_as_percent_of_the_mean_size": 8.3, "mean_absolute_difference_in_changes_between_members_as_percent_of_their_mean_size": 9.8}, "rev-vdW-DF2 against r²SCAN+rVV10": {"on_each_member's_sign": {"agree": 2, "disagree": 0, "too_close_to_tell": 1}, "on_each_pair's_order": {"agree": 3, "disagree": 0}, "mean_difference": 0.0233, "mean_absolute_difference_as_percent_of_the_mean_size": 11.2, "mean_absolute_difference_in_changes_between_members_as_percent_of_their_mean_size": 13.5}, "RPBE against r²SCAN+rVV10": {"on_each_member's_sign": {"agree": 2, "disagree": 0, "too_close_to_tell": 1}, "on_each_pair's_order": {"agree": 2, "disagree": 1}, "mean_difference": -0.05, "mean_absolute_difference_as_percent_of_the_mean_size": 56.8, "mean_absolute_difference_in_changes_between_members_as_percent_of_their_mean_size": 86.5}, "CCSD(T) on a cluster against r²SCAN+rVV10": {"on_each_member's_sign": {"agree": 1, "disagree": 0, "too_close_to_tell": 1}, "on_each_pair's_order": {"agree": 1, "disagree": 0}, "mean_difference": 0.08, "mean_absolute_difference_as_percent_of_the_mean_size": 21.9, "mean_absolute_difference_in_changes_between_members_as_percent_of_their_mean_size": 13.7}, "ωB97M-V on a cluster against r²SCAN+rVV10": {"on_each_member's_sign": {"agree": 1, "disagree": 0, "too_close_to_tell": 1}, "on_each_pair's_order": {"agree": 1, "disagree": 0}, "mean_difference": 0.055, "mean_absolute_difference_as_percent_of_the_mean_size": 15.1, "mean_absolute_difference_in_changes_between_members_as_percent_of_their_mean_size": 9.6}}}]}